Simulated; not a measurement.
{"formula": "La6Sb4O12Te3", "space_group": "Fd-3m", "property": "relaxed structure and formation energy", "method": {"name": "r²SCAN", "program": "dft", "known_error": "On oxides and halides in our tests, it missed measured formation enthalpies by 0.07 eV per atom and volumes by 1% on average. Its competing phases and elements may have used any of our builds. Put on one zero, their energies agreed within 0.13 meV per atom in nine of ten, but about one magnetic run in fifty ended in another state."}, "notes": ["A learned potential took the relaxation's first steps, and DFT finished it. No distortion of lower symmetry was looked for, except any that an order of spins or orbitals brings, so the crystal may be unstable against one.", "The values with spin–orbit coupling rest on a further run, with no atom moved. All the others leave it out.", "The hull is built from a list of measured and predicted phases of these elements, in the same method. Most of those were relaxed by a learned potential and then loosely by DFT, which in a few left the potential's cell as it was.", "A label such as Te1 counts that element's sites, in the structure's order.", "The formation energy is relative to double hcp La, rhombohedral Sb, O₂ molecules and trigonal Te.", "Our list of phases has no other structure of this formula, so none was compared."], "structure": {"origin_choice": 2, "cell": {"a": 15.726}, "sites": [["La", "48f", 0.3281, 0.125, 0.125], ["Sb", "32e", 0.2834, 0.2834, 0.2834], ["O", "96g", 0.0311, 0.0311, 0.8449], ["Te", "8a", 0.125, 0.125, 0.125], ["Te", "16d", 0.5, 0.5, 0.5]], "relaxed_in": "r²SCAN", "before_relaxation": {"source": "a guess, made by putting other elements into another crystal's structure, and relaxing or resizing it with learned potentials", "space_group": "Fd-3m", "origin_choice": 2, "cell": {"a": 15.677}, "sites": [["La", "48f", 0.3287, 0.125, 0.125], ["Sb", "32e", 0.2829, 0.2829, 0.2829], ["O", "96g", 0.0301, 0.0301, 0.8456], ["Te", "8a", 0.125, 0.125, 0.125], ["Te", "16d", 0.5, 0.5, 0.5]]}}, "values": {"formation_energy_eV_per_atom": -2.621, "energy_above_hull_meV_per_atom": 0, "cohesive_energy_eV_per_atom": 5.61, "band_gap_eV": 0.82, "gap_is_direct": true, "least_direct_gap_eV": 0.82, "density_g_per_cm3": 6.47, "volume_Å3_per_atom": 19.44, "magnetic_order": "none", "formation_energy_with_spin_orbit_eV_per_atom": -2.615, "band_gap_with_spin_orbit_eV": 0.79, "least_direct_gap_with_spin_orbit_eV": 0.79, "dimensions_of_bonding": 3, "is_polar": false, "nearest_neighbours_Å": {"Sb–O": 2.02, "La–O": 2.41, "La–Te": 3.19, "Sb–Te": 3.49}, "neighbours": {"La": "6 O (2 at 2.41 and 4 at 2.61 Å), 3 Te (1 at 3.19 and 2 at 3.88 Å) and 4 Sb (2 at 3.59 and 2 at 3.82 Å)", "Sb": "3 O at 2.02 Å and 3 Te at 3.49 Å [SbO₃ trigonal pyramid]", "O": "1 Sb at 2.02 Å and 3 La (1 at 2.41 and 2 at 2.61 Å)", "Te1": "6 La at 3.19 Å", "Te2": "6 Sb at 3.49 Å and 6 La at 3.88 Å"}, "lowest_mixture_of_other_formulas": [{"formula": "La3SbO7", "space_group": "Cmcm", "share_of_atoms": 0.66, "formation_energy_eV_per_atom": -3.158, "structure_is_from": "the Materials Project"}, {"formula": "Sb8Te9", "space_group": "R-3m", "share_of_atoms": 0.17, "formation_energy_eV_per_atom": -0.113}, {"formula": "La2O2Te", "space_group": "I4/mmm", "share_of_atoms": 0.15, "formation_energy_eV_per_atom": -3.302, "structure_is_from": "the Materials Project"}, {"formula": "Sb", "share_of_atoms": 0.02}], "energy_above_that_mixture_meV_per_atom": -23}, "notes_on_the_results": {"notes": ["Through its 6 O and 3 Te, La shares faces with 4 La and 4 Sb, edges with 4 La, and corners with 7 La and 6 Sb. Through its 3 O and 3 Te, Sb shares faces with 6 La, edges with 3 Sb, and corners with 9 La and 9 Sb (Sb–Te–Sb 108 to 180°).", "The relaxed crystal is itself among the listed phases, one built by analogy with a form of La₆Sb₄O₁₂S₃.", "No moments survive from a start with parallel spins.", "The band gap is direct, at Γ.", "At its size, the gap in r²SCAN is typically 20 to 40% too narrow, by our tests, and can be under half the real one."]}, "run_times": {"relaxation_and_ground_state": ["The learned potential PET-MAD, first guess at the structure, which DFT may not use (50 atoms): 15 s on 4 vCPUs (Intel Xeon).", "r²SCAN single point, 2 runs (50 atoms): 20 s (16 k-points) and 32 s (2×2×2 k-mesh, spin-polarised) on 4 vCPUs (AMD EPYC).", "r²SCAN single point (50 atoms, 4×4×4 k-mesh): 17 s on 16 vCPUs (AMD EPYC).", "r²SCAN relaxation (50 atoms, 3×3×3 k-mesh, 5 steps): 20 s on 16 vCPUs (AMD EPYC).", "r²SCAN single point with band energies, 2 runs (50 atoms, 3×3×3 k-mesh): 13 s (bands at 2 k-points) and 31 s (bands at 22 k-points) on 16 vCPUs (AMD EPYC).", "r²SCAN+SOC single point with band energies (50 atoms, 16 k-points, bands at 7 k-points): 33 s on 16 vCPUs (AMD EPYC).", "Together these used 35 vCPU-minutes."]}}